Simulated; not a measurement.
{"formula": "Ca5Rh2Bi", "space_group": "I4/mcm", "property": "electric field gradients and quadrupole couplings", "method": {"name": "r²SCAN", "program": "dft", "known_error": "In our tests on 74 crystals, none a known magnet or with a U, 83 quadrupole couplings lay typically 10% from the measured ones, but small ones can be far off, and in four salts with nearly degenerate d orbitals Fe's Mössbauer splittings were mostly 1.6 to 3 times too large."}, "notes": ["The gradients are for atoms at rest. Vzz is the tensor's principal value of largest size. A coupling is the size of eQVzz/h, for the isotope's tabulated quadrupole moment Q (Stone, IAEA, INDC(NDS)-0833, 2021, and for Bi arXiv:2503.19488). A site's number counts its element's sites in the structure's order. The gradients are calculated with harder PAW data than usual, which can change the gradients at elements other than Bi by about a tenth.", "Spin–orbit coupling is left out, which can move the gradients at and beside Bi. In our tests it moved some heavy elements' by next to nothing, and Bi's in Bi₂Se₃ by over half.", "The gradients are those of the magnetic state, whose order, uneven filling of the orbitals or slight distortion can give a site a gradient or an asymmetry that the structure's symmetry forbids. Where it makes a site's atoms differ, the largest is given. An NQR line leaves out the hyperfine field of that order, which would split it."], "caution": "Some of these results are doubtful; see the notes after them.", "values": {"sites": {"Ca1": {"Vzz_1e21_V_per_m2": 4.36, "asymmetry": 0.0, "isotope": "43Ca", "quadrupole_coupling_size_MHz": 4.3, "highest_NQR_line_MHz": 0.922}, "Ca2": {"Vzz_1e21_V_per_m2": -1.02, "asymmetry": 0.21, "isotope": "43Ca", "quadrupole_coupling_size_MHz": 1.0, "highest_NQR_line_MHz": 0.214}, "Rh": {"Vzz_1e21_V_per_m2": -2.99, "asymmetry": 0.78}, "Bi": {"Vzz_1e21_V_per_m2": 3.26, "asymmetry": 0.0, "Vzz_axis": "along c (towards a neighbouring Ca)", "isotope": "209Bi", "quadrupole_coupling_size_MHz": 33.3, "highest_NQR_line_MHz": 5.55}}}, "structure": {"cell": {"a": 7.746, "c": 14.713}, "sites": [["Ca", "4c", 0, 0, 0], ["Ca", "16l", 0.1713, 0.6713, 0.1293], ["Rh", "8h", 0.3796, 0.8796, 0], ["Bi", "4a", 0, 0, 0.25]], "relaxed_in": "r²SCAN", "starting_structure": "a guess, made by putting other elements into another crystal's structure, and relaxing or resizing it with learned potentials"}, "ground_state": {"method": "r²SCAN", "program": "dft", "energy_above_hull_meV_per_atom": 0, "magnetic_order": "ferromagnetic", "kind_of_order_is_decided_in_this_method": false}, "notes_on_the_results": {"notes": ["At Bi, a coarser mesh of k-points changes the gradient by 7%.", "By Löwdin's projections, Bi's p orbital along the axis of Vzz holds 1.36 electrons, and the two across it 1.41 each on average. These counts move charge from anions to cations, so they compare only between sites with like neighbours, and to about 0.03 electron. In our tests an imbalance of under 0.2 electron followed the gradient poorly.", "At Ca1, Ca2 and Rh, a coarser mesh of k-points may change the gradient by up to a quarter, or by 0.04 × 10²¹ V/m² where it is small.", "The remaining notes are on the crystal's structure and ground state.", "The magnetic order is undecided, since no order with opposed spins was tried. DFT often gives a metal weak moments that the real one lacks, so this one's may not be real."]}, "run_times": {"this_property": ["r²SCAN single point with electric field gradients (16 atoms, 432 k-points, spin-polarised, 800 eV cutoff): 10 min on 32 vCPUs (AMD EPYC).", "r²SCAN single point with electric field gradients (16 atoms, 200 k-points, spin-polarised, 800 eV cutoff): 1.8 min on 16 vCPUs (AMD EPYC).", "r²SCAN single point (16 atoms, 200 k-points, spin-polarised): 73 s on 16 vCPUs (AMD EPYC).", "Together these used 6.3 vCPU-hours."]}}